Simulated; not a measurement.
{"formula": "LiAlO2", "space_group": "P4_12_12", "property": "sound speeds, the Debye temperature, and rough estimates of the thermal conductivity", "method": {"name": "Christoffel's equation for sound, starting from the crystal as relaxed in vdW-DF3-opt2", "program": "VASP 6.6.1", "run_in": "vdW-DF3-opt2", "by_quantity": ["Debye temperature, longitudinal speed of sound, transverse speed of sound: vdW-DF3-opt2, from the elastic constants"], "in_general": "The elastic constants, from strained cells in the ground state's own method, give the speeds and the Debye temperature. Cahill's model gives the conductivity of a glass, and Slack's formula a rough one for the crystal, with no scattering calculated and the anharmonicity guessed from Poisson's ratio. In our test on 51 measured crystals, with r²SCAN's elastic constants, Slack's was typically off by a factor of 2.6, either way. The ground state's own program gives the stresses. Our own scripts fit the elastic constants to them, and apply the published formulas."}, "values": {"longitudinal_sound_speed_of_a_polycrystal_in_km/s": 7.98, "shear_sound_speed_of_a_polycrystal_in_km/s": 4.44, "Debye_mean_of_the_sound_speeds_in_km/s": 4.92, "highest_sound_speed_in_any_direction_in_km/s": 8.37, "lowest_sound_speed_in_any_direction_in_km/s": 3.59, "acoustic_impedance_of_a_polycrystal_in_MRayl": 20.8, "Debye_temperature_from_the_elastic_constants_in_K": 669, "least_lattice_thermal_conductivity_at_300_K_by_Cahill's_model_in_W/(m_K)": 1.46, "lattice_thermal_conductivity_at_300_K_by_Slack's_formula_in_W/(m_K)": 6.7}, "structure": {"cell": {"a": 5.181, "c": 6.265}, "sites": [["Li", "4a", 0.1864, 0.1864, 0], ["Al", "4a", 0.8246, 0.8246, 0], ["O", "8b", 0.1657, 0.793, 0.9797]], "relaxed_in": "vdW-DF3-opt2", "starting_structure": "a measured one from the Crystallography Open Database"}, "notes_on_the_results": {"notes": ["Sound, from the elastic constants by VASP's vdW-DF3-opt2: in a polycrystal 7.98 km/s lengthwise and 4.44 in shear, from a bulk modulus of 97.2 GPa, a shear modulus of 51.3 GPa and a density of 2.60 g/cm³. Its acoustic impedance is 20.8 MRayl.", "The three waves' speeds in km/s are 7.30, 4.93 and 4.82 along a; 8.23, 4.82 and 4.82 along c. Over all directions they range from 3.59 to 8.37.", "Debye temperature: 669 K, from a mean speed of 4.92 km/s, which is over the single crystal's directions and weights the slowest waves most.", "Cahill's model gives 1.46 W/(m K) at 300 K for the conductivity that its lattice would have as a glass, which is roughly the least that it could have.", "Slack's formula gives 6.7 W/(m K) at 300 K, for 16 atoms in the primitive cell and a Grüneisen parameter of 1.63, which is only guessed from Poisson's ratio, 0.28. No scattering of phonons was calculated."]}, "run_times": {"this_calculation": ["The learned potential PET-OMat, finite-difference Hessian to precondition DFT's relaxation, 5 runs (16 atoms): 7 to 13 s each on 4 vCPUs (Intel Xeon), summing to 52 s.", "VASP, vdW-DF3-opt2 relaxation in a fixed cell for the elastic constants, 5 runs (16 atoms, 108 k-points): from 73 s (3 steps) to 2.5 min (1 step) on 32 vCPUs, summing to 8.5 min.", "Together these used 4.6 vCPU-hours."]}}